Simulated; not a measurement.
{"formula": "KNaCa2Cl6", "space_group": "R3", "property": "Bader charges", "method": {"name": "r²SCAN+rVV10, with Bader's analysis of the density", "program": "our DFT code", "known_error": "In our tests on over 100 crystals, our DFT code's and VASP's mean charges of an element differed by 0.01 e in the median, and by about 0.3 e at most, in perchlorates, where our DFT code's match a calculation with all the electrons."}, "notes": ["A Bader charge is not an oxidation state: in a salt it's usually smaller, and in an alloy it also counts how the atoms share the space.", "Our own script averages the atoms' charges, and gives any maximum of the density on a bond between two like atoms of a non-metal or metalloid to those atoms.", "The remaining notes are on the crystal's structure and ground state.", "The gap of a halide in r²SCAN+rVV10 is typically 25 to 35% too narrow, by our tests."], "structure": {"cell": {"a": 7.173, "c": 18.578}, "sites": [["K", "3a", 0, 0, 0], ["Na", "3a", 0, 0, 0.4828], ["Ca", "3a", 0, 0, 0.2788], ["Ca", "3a", 0, 0, 0.7851], ["Cl", "9b", 0.0124, 0.3709, 0.5395], ["Cl", "9b", 0.0177, 0.6044, 0.0418]], "relaxed_in": "r²SCAN+rVV10", "starting_structure": "a calculated one from the Alexandria database"}, "values": {"mean_charges_e": {"K": 0.86, "Na": 0.89, "Ca": 1.6, "Cl": -0.83}, "mean_basin_volumes_Å3": {"K": 21.3, "Na": 9.8, "Ca": 13.1, "Cl": 35.8}}, "ground_state": {"method": "r²SCAN+rVV10", "program": "our DFT code", "energy_above_hull_meV_per_atom": 31, "magnetic_order": "none"}, "run_times": {"this_property": ["Our DFT code, r²SCAN+rVV10 single point with Bader charges (10 atoms, 162 k-points): 39 s on 4 vCPUs (Intel Xeon)."]}}